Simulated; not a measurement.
{"what": "Modifying a surface, as before an etch: added HF, on a rearranged form of hydroxylated β-Ga₂O₃(010), with terminal OH and bridging OH", "coverage": "6 HF molecules in the cell, which is 4.4 per nm², or 3 for each (1×1) cell of the unreconstructed face", "series": "The coverage changes, through 1, 2, 4, 6 and 8 in the cell.", "method": "Plane-wave PAW DFT in our DFT code, with a smooth cutoff centred on 570 eV, a Γ-centred 2×2 mesh, a dipole correction, and Gaussian smearing of 0.02 eV, extrapolated to zero. Slabs and gases were relaxed in r²SCAN+rVV10. RPBE, rev-vdW-DF2 and HSE06 are single points on the r²SCAN+rVV10 structures and lattice, and of those only rev-vdW-DF2 has dispersion. The cell keeps the untreated lattice, so a modified layer can be strained. Energies have no zero-point, thermal or spin–orbit terms, and none is a barrier. Each slab's energy had a search for lower electronic states, spin-polarised ones included (a lighter one in HSE06). Each gas is the lowest of a few shapes, in each functional's own lowest spin, which needn't be the measured ground state.", "starting_surface": "Ga₄₈H₃₂O₈₈, over 137.4 Å². The slab was cut from the bulk crystal, with 6 planes, of which the lowest 2 are held. Water was split on it, at places that were sought with the learned potential PET-MAD and ranked in r²SCAN+rVV10. Its back has the same ending, which is held too. All that, and any count in its name, describes the surface as it was first made. A further search with nothing added, on learned potentials and then in DFT, found a rearranged form, which is the start here. Its energy against the first, in eV a cell, is -0.88 in r²SCAN+rVV10, +0.19 in RPBE and -0.45 in rev-vdW-DF2. Back bonds broken: 10 Ga–O. New ones: 11 Ga–O. It has 6 fewer OH and 3 more H₂O. Atoms other than H, N, O, S and halogens that lie over 1.2 Å from the first places that they best match: 7 Ga (up to 1.9 Å). A real surface needn't have this form.", "search": "Basin hopping with short anneals, on the learned potentials PET-MAD-XS and PET-MAD-S (1.6), which have no spin, tried 9,078 structures, with the added atoms on the surface, in its bonds and beneath it. From the lowest, 200 more were tried on another learned potential. The lowest from a search that began on the surface as it was first made was a start and a candidate too. The lowest structures at a neighbouring coverage (after a further search) and with other added elements were also tried here, first on a learned potential. The surface's own atoms could move, but none was added or lost. A structure didn't count if a molecule had come off (but for a hydride that hydrogen bonds hold), if two like added atoms had bonded, if one lay among the held atoms, or if it stood over 6 Å above the starting top. DFT calculated 21 of them and relaxed 15, with PET-MAD-S choosing the optimiser's steps. The lowest in this cell needn't be the real surface's form, nor one that it can reach.", "known_errors": "This surface's values haven't been checked against measurements. On elemental metals, r²SCAN+rVV10 overbound 14 measured adatoms by a mean 12% of their bonds (0.41 eV), and RPBE erred by 5%. Against nine measured enthalpies of reactions among main-group gases, the bare electronic energies were off by a mean 2% (0.16 eV) in r²SCAN+rVV10, 8% in RPBE, 5% in rev-vdW-DF2 and 2% in HSE06. Against four of tungsten's fluorides, which also lack spin–orbit coupling, r²SCAN+rVV10 overbound by a mean 7% (0.9 eV). Removal energies haven't been checked against measurements, and aren't etch rates. They can jump by several eV between coverages, with how well the hole heals. Of about 1,600 whose remaining atoms another calculation also reached, a fifth were over 10% lower with the rest in its lowest known form. RPBE's removal energies can be far below the others'. In one test each on Si, TiN and HfO₂, relaxing the slabs in RPBE at its own volume raised them by 1, 5 and 19% (up to 0.65 eV), which closed under a fifth of that difference. A second search, twice as hard and from another seed, ended over 0.05 eV a cell above or below the first in 3 of 78 plain overlayers, and in 33 of 76 rebuilt layers. Those 33 differed by a median 3% of the mean reaction energy (0.04 eV), and four by over 10%. On the same structures and one k-point, VASP differed from our DFT code by a mean 0.7% in both 173 reaction energies (0.01 eV) and 100 removal energies (0.03 eV). Lower structures can still have been missed. A rebuilt layer's shift of levels depends on the structure that its search ended in, which all the methods share. In 76 such layers a second search moved it by a mean 22% (0.24 eV) in r²SCAN+rVV10, and by up to 2 eV, with a change of sign. It moved 78 plain overlayers' shifts by a mean 4%, and seven of those by 0.05 to 0.5 eV.", "lowest_structure_in_r²SCAN+rVV10": "Back bonds broken in the cell: 15 (5 of them to the starting surface's bridging OH, NHₓ or F). Added atoms that lie beneath a neighbour, other than H on N, O or a halogen: 0. Atoms other than H, N, O, S and halogens that lie over 1.2 Å from the starting places that they best match: 7 Ga (up to 1.9 Å). Still whole: 0 of the 6 HF. New bonds among the surface's own atoms: 7 Ga–O. These changes count from the rearranged start. Of the back bonds of the surface as it was first made it breaks fewer (none), so some may only undo that rearrangement. New bonds to the starting surface's terminal groups aren't counted, though those can take part. Formed, and still on the surface: 3 H₂O (1 bonded to an atom of the surface).", "reaction_energies_eV (negative is downhill)": [{"reaction": "HF(g) → HF(surface, split or whole)", "mean_from_the_starting_surface": {"r²SCAN+rVV10": -1.22, "RPBE": -0.77, "rev-vdW-DF2": -1.08, "HSE06": -0.98}, "methods_on_its_sign": "they agree", "mean_from_4_to_6_in_the_cell": {"r²SCAN+rVV10": -1.26, "RPBE": -0.84, "rev-vdW-DF2": -1.13, "HSE06": -1.07}}], "taking_off_an_atom": {"about": "The energy to take one atom of the surface into the gas, alone or with ligands from within 5 Å. PET-MAD-S ranked up to 12 unlike atoms that have enough within that reach, mostly with only their own and the nearest others, and DFT relaxed what the easiest of those left behind. That had no further search, so each value is an upper bound on its reaction's energy in this cell. A lone atom was taken from a modified site. Bonds and moves are net changes, since a like atom can drop into the hole. Only these products were tried.", "from_this_surface": [{"leaves_as": "GaF₃(g)", "its_unpaired_electrons_in_r²SCAN+rVV10": 0, "energy_eV": {"r²SCAN+rVV10": 5.96, "RPBE": 3.07, "rev-vdW-DF2": 5.03, "HSE06": 4.65}, "methods_on_the_sign": "they agree", "bonds_cut": {"Ga–O": 5, "Ga–F": 2}, "net_bonds_gained_by_the_rest": {"Ga–O": 1}, "its_ligands": "It had 1 of its 3 ligands, and took 2 from other atoms.", "atoms_tried": 3, "largest_move_of_the_rest_Å": 3.15}, {"leaves_as": "H₂O(g)", "its_unpaired_electrons_in_r²SCAN+rVV10": 0, "energy_eV": {"r²SCAN+rVV10": 0.96, "RPBE": 0.57, "rev-vdW-DF2": 0.89, "HSE06": 0.76}, "methods_on_the_sign": "they agree", "its_ligands": "It had 2 of its 2 ligands already.", "atoms_tried": 10, "largest_move_of_the_rest_Å": 0.9}]}, "the_modified_layer": {"about": "All in r²SCAN+rVV10, as means over each group. For the surface's own atoms, two numbers are the values before and after the modification. Bonds are judged by distance. A back bond joins two of the starting surface's atoms, other than H and terminal groups, and counts as broken once it's 25% longer or another atom has gone into it. ICOHP (more negative for a stronger covalent bond, and not a bond energy) and the bond order ICOBI come from our DFT code's own, still provisional projection, and compare only between bonds of the same elements. Bader's charges are left out where their basins are in doubt. Löwdin's depend on the projection, and show only trends.", "added_atoms": [{"atoms": "6 F, bonded to 1 Ga", "height_over_those_Å": 1.25, "Bader_charge_e": -0.79, "Löwdin_charge_e": -0.54, "F–Ga": {"length_Å": 1.899, "range_Å": [1.87, 1.93], "ICOHP_eV": -5.22, "ICOBI": 0.43}}, {"atoms": "6 H, bonded to 1 O", "height_over_those_Å": 0.45, "Bader_charge_e": 0.64, "Löwdin_charge_e": 0.41, "H–O": {"length_Å": 1.011, "range_Å": [0.97, 1.08], "ICOHP_eV": -8.59, "ICOBI": 0.69}}], "lowest_and_highest_added_atom_over_the_starting_top_Å": [-1.47, 0.13], "mean_distance_to_the_nearest_like_added_atom_Å": {"H": 3.55, "F": 3.1}, "the_surface's_atoms": [{"atoms": "2 Ga, bonded to 1 F of the added atoms", "rise_Å": 0.09, "Bader_charge_e": [1.95, 2.08], "change_of_Löwdin_charge_e": 0.02, "back_bonds_an_atom": {"before": 3.0, "kept": 2.0, "broken": 1.0, "new": {"O": 1.0}}, "kept_back_bonds": {"to": "O", "length_Å": [1.822, 1.939], "ICOHP_eV": [-6.37, -4.87], "ICOBI": [0.663, 0.474]}}, {"atoms": "2 Ga, bonded to 2 F of the added atoms", "rise_Å": 0.2, "Bader_charge_e": [1.97, 2.1], "change_of_Löwdin_charge_e": 0.06, "back_bonds_an_atom": {"before": 3.5, "kept": 3.0, "broken": 0.5, "new": {"O": 0.5}}, "kept_back_bonds": {"to": "O", "length_Å": [1.881, 1.973], "ICOHP_eV": [-5.62, -4.44], "ICOBI": [0.578, 0.426]}}, {"atoms": "6 O, bonded to 1 H of the added atoms", "rise_Å": 0.23, "Bader_charge_e": [-1.29, -1.27], "change_of_Löwdin_charge_e": 0.08, "back_bonds_an_atom": {"before": 2.2, "kept": 1.2, "broken": 1.0, "new": {"Ga": 0.2}}, "kept_back_bonds": {"to": "Ga", "length_Å": [1.938, 1.937], "ICOHP_eV": [-4.94, -4.99], "ICOBI": [0.477, 0.491]}}], "broken_back_bonds_in_the_cell": 15, "held_by_hydrogen_bonds_alone": {"H₂O": 2}}, "levels_eV": {"about": "The edges are the highest filled and lowest empty levels on the mesh, from the vacuum over the top face. The whole slab's are often states of its untreated back, so the upper half's take only levels with a third or more of their weight above about the starting slab's middle, and can jump by 1 eV or more as a level crosses that share. They are a thin slab's, which may be surface states, and aren't the bulk's ionisation energy or electron affinity.", "edges": {"r²SCAN+rVV10": {"before": {"whole_slab": [-6.31, -2.84], "upper_half": [-6.39, -2.84]}, "after": {"whole_slab": [-6.99, -3.48], "upper_half": [-6.99, -3.48]}}, "HSE06": {"before": {"whole_slab": [-7.13, -2.46], "upper_half": [-7.17, -2.46]}, "after": {"whole_slab": [-7.86, -3.14], "upper_half": [-7.86, -3.14]}}}, "rise_of_the_vacuum_level_over_the_held_atoms'_potential": {"r²SCAN+rVV10": 0.74, "RPBE": 0.73, "rev-vdW-DF2": 0.71, "HSE06": 0.79}}, "other_structures": {"others_that_r²SCAN+rVV10_relaxed_to_within_0.01_to_0.2_eV_a_cell": 4, "some_with_other_sites_or_bonds (which needn't be the next lowest)": [{"r²SCAN+rVV10_energy_above_this_one_eV_a_cell": 1.6, "added_atoms": "4 F bonded to 1 Ga; 4 H bonded to 1 O; 2 F bonded to 1 H; 1 H bonded to 1 F; 1 H bonded to 1 F and 1 O. Broken bonds of the surface's own: 0."}]}, "structure": {"about": "Relaxed in r²SCAN+rVV10, in Cartesian Å, and without its 104 deepest atoms.", "cell": [[11.595, 0.0, 0.0], [-2.913, 11.854, 0.0], [0.0, 0.0, 31.0]], "added": ["H 9.36 3.46 13.90", "H 8.46 0.06 13.42", "H 2.66 0.06 13.42", "F 4.41 8.03 12.96", "F -1.38 8.03 12.96", "F 1.41 7.72 12.89", "F 7.21 7.72 12.89", "F 7.17 4.06 12.88", "F 1.37 4.06 12.88", "H 2.63 9.15 12.31", "H 6.08 2.70 12.30", "H 0.28 2.70 12.30"], "others": ["H 5.73 6.03 14.67", "H -0.05 6.03 14.66", "O 4.79 5.97 14.48", "O -0.99 5.97 14.48", "H 4.58 6.79 13.96", "H -1.20 6.79 13.96", "H 3.56 3.45 13.90", "H 4.42 4.76 13.67", "H 10.22 4.76 13.67", "O 4.04 0.22 13.35", "O 9.84 0.22 13.35", "H 1.53 11.19 13.32", "H 7.33 11.19 13.32", "O 4.49 11.77 13.26", "O -1.31 11.77 13.26", "O 9.88 3.89 13.22", "O 4.09 3.89 13.22", "H 7.03 0.79 13.03", "H 1.23 0.79 13.03", "H 8.18 6.47 12.35", "H 2.38 6.47 12.35", "H 6.29 5.43 12.32", "H 0.49 5.43 12.32", "H 8.43 9.15 12.31", "O 5.92 1.91 11.75", "Ga 4.25 1.10 11.74", "Ga 10.04 1.10 11.74", "O 0.12 1.91 11.74", "O 2.75 9.93 11.73", "O 8.55 9.93 11.73", "Ga 4.41 10.69 11.69", "Ga -1.38 10.69 11.69", "Ga 5.76 7.85 11.67", "Ga -0.04 7.85 11.67", "O 8.65 5.96 11.65", "O 2.85 5.96 11.65", "O 5.76 5.90 11.65", "O -0.04 5.90 11.65", "Ga 8.64 4.04 11.64", "Ga 2.84 4.04 11.63", "O 8.56 2.12 11.59", "O 2.76 2.12 11.59", "O 5.93 9.76 11.58", "O 0.13 9.76 11.58", "O 4.33 0.05 10.24", "O 10.13 0.05 10.24", "O 4.35 11.80 10.22", "O -1.45 11.80 10.22", "Ga 7.21 1.87 10.20", "Ga 1.42 1.87 10.20", "Ga 7.26 9.97 10.20", "Ga 1.46 9.97 10.20", "O 9.91 4.02 10.15", "O 4.12 4.02 10.15", "Ga 8.72 7.02 10.13", "Ga 2.92 7.02 10.13", "O 4.53 7.84 10.12", "O -1.26 7.84 10.12", "Ga 5.73 4.86 10.12", "Ga -0.07 4.86 10.12", "O 7.31 3.88 10.12", "O 1.51 3.88 10.12", "O 7.14 7.98 10.12", "O 1.34 7.98 10.12"]}, "run_times": ["r²SCAN+rVV10 relaxation of the starting surface in our DFT code, with other functionals' single points, 2 runs (168 atoms): 1,103 to 1,606 s each on 16 vCPUs (AMD EPYC, Intel Xeon Platinum 8488C).", "r²SCAN+rVV10 relaxations of a gas in our DFT code, with other functionals' single points, 3 runs (2 to 4 atoms): 88 to 1,851 s each on 8 vCPUs (AMD EPYC, Intel Xeon).", "relaxations with the treatment undone, on the learned potential PET-MAD-S (1.6): 38 s on 16 vCPUs (AMD EPYC 9755).", "HSE06 single points in our DFT code, from r²SCAN+rVV10's states, 2 runs (168 to 180 atoms): 64 to 146 s each on one H100.", "basin hopping on the learned potentials PET-MAD-XS and PET-MAD-S (1.6), 4 runs (180 atoms): 4,985 to 9,558 s each on 16 vCPUs (AMD EPYC, Intel Xeon).", "random changes to structures, with no calculation: 13 s on 4 vCPUs (AMD EPYC).", "relaxations with a learned potential, and not DFT, 3 runs (180 atoms): 1 to 38 s each on one shared H100.", "r²SCAN+rVV10 relaxations of a coverage's candidates in our DFT code, with other functionals' single points (180 atoms): 7,305 s on 16 vCPUs (AMD EPYC 9755).", "r²SCAN+rVV10 relaxations of the surfaces that products leave behind, in our DFT code, with other functionals' single points (177 atoms): 3,590 s on 16 vCPUs (AMD EPYC 9755)."]}